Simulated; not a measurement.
{"formula": "CuNbF6", "space_group": "R-3", "property": "orbital make-up of the electronic states", "method": {"name": "r²SCAN, with Löwdin's projections of the states", "program": "our DFT code", "known_error": "In our tests on 61 crystals, our DFT code and VASP agreed within 0.05 eV on a centre and 1 point on a share nine times in ten, but another choice of orbitals often changes a share by 10 to 60% of itself, and typically moves a centre by 0.1 eV, or by 0.3 for an early metal's d and 0.7 for a metal's p."}, "notes": ["Our DFT code projects the states on free atoms' orbitals, made orthogonal by Löwdin's method, and our own script averages over energy, so counts and shares are approximate.", "A shell's centre is the mean energy of the middle 80% of its filled states, over all its element's atoms, and its marks are the means around their 10% and 90% points. Its count includes its share of the bonds, so a formally empty shell has one too.", "What a shell has below the lowest energy that is counted, as in the 2s bands of N, O and F, is left out, so its count can be short.", "Energies are from the valence-band top, and states are counted down to −12 eV. A shell may have gaps between its marks, so its centre is a mean and needn't be a level. Weight in a distant band can pull a mark far out, and the centre too.", "The shares of the highest filled and the lowest empty state are means over any states that are degenerate with them. Those within 0.3 eV can differ, since a flatter band nearby can outweigh that state.", "The rest of the states lies in shells that aren't named, such as most elements' outer s, or in no orbital, as between the atoms. Most metals' empty p shells aren't projected on, so their neighbours' counts and shares take in part of that weight.", "The remaining notes are on the crystal's structure and ground state.", "r²SCAN puts Cu's and Ag's filled d levels too high, so such a compound's gap is typically 1 to 2 eV too narrow, and can close."], "values": {"filled_shells": {"Cu 3d": {"electrons_per_atom": 9.7, "centre_eV": -0.52, "lower_mark_eV": -1.4, "upper_mark_eV": -0.1}, "Nb 4d": {"electrons_per_atom": 2.3, "centre_eV": -7.68, "lower_mark_eV": -8.8, "upper_mark_eV": -2.7}, "F 2p": {"electrons_per_atom": 5.5, "centre_eV": -6.57, "lower_mark_eV": -8.3, "upper_mark_eV": -5.5}}, "shares_within_0.3_eV_of_the_valence_band_top_percent": {"Cu 3d": 88, "F 2p": 6, "Nb 4d": 4, "the rest": 2}, "shares_within_0.3_eV_of_the_conduction_band_bottom_percent": {"Nb 4d": 70, "F 2p": 21, "Cu 3d": 3, "the rest": 6}, "shares_of_the_highest_filled_state_percent": {"Cu 3d": 91, "F 2p": 8, "the rest": 1}, "shares_of_the_lowest_empty_state_percent": {"Nb 4d": 73, "F 2p": 17, "Cu 3d": 2, "the rest": 8}}, "structure": {"cell": {"a": 5.155, "c": 14.287}, "sites": [["Cu", "3a", 0, 0, 0], ["Nb", "3b", 0, 0, 0.5], ["F", "18f", 0.0191, 0.3756, 0.245]], "relaxed_in": "r²SCAN", "starting_structure": "a calculated one, made by putting other elements into a structure from the Materials Project or the Crystallography Open Database and relaxing it with the learned potential PET-OMat"}, "ground_state": {"method": "r²SCAN", "program": "our DFT code", "energy_above_hull_meV_per_atom": 24, "magnetic_order": "none"}, "run_times": {"this_property": ["Our DFT code, r²SCAN single point with density of states (8 atoms, 7×7×7 k-mesh, 13×13×13 k-mesh for the density of states): 12 s on 16 vCPUs (AMD EPYC)."]}}